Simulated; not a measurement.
{"property": "adsorption energy beyond DFT", "adsorbate": "aniline", "adsorbate_name": "aniline", "adsorbate_formula": "C6H7N", "surface": "Ru(0001), with a quarter layer of O in hcp hollows (2×2)", "series": ["Adsorption of ammonia and the primary amines, RNH2, on Ru(0001), with a quarter layer of O in hcp hollows (2×2), changing the group R", "Adsorption of substituted benzenes on Ru(0001), with a quarter layer of O in hcp hollows (2×2), changing the substituent", "Adsorption of aniline on metals with adsorbed O, changing the metal, with its usual cover of O", "Adsorption of aniline on the metals, nitrides and oxides that meet in selective deposition, changing the surface", "Adsorption of aniline on Ru(0001), changing how the surface is ended"], "definition": "The energy of the slab with one adsorbate, less those of the relaxed clean slab and the free adsorbate, so that a negative one means binding. It has no zero-point, thermal or spin–orbit term.", "slab": "The slab was cut from the bulk crystal, with 4 atomic layers. The lowest 2 are held at the bulk's places. Its cell has 64 Ru and 4 O, and one adsorbate on one side, which is 0.99 per nm².", "structures": "A value beyond DFT is from single points on r²SCAN+rVV10's lattice and structures, and not at its own minimum. The structure with the adsorbate is the lowest found in which it stays whole, from poses that learned potentials proposed. Its N is bonded to 1 Ru of the surface. It donates 1 hydrogen bond.", "methods": {"RPA": "Exact exchange and the RPA's correlation on PBEsol's orbitals, with PAW, cutoffs of 570 eV for the orbitals and 200 eV for the response, and the DFT code's own corrections for that cutoff and for the mesh. It takes the whole slab, without spin, in a cell 24 Å high, with a shifted 2×2 mesh, and the free adsorbate in a box. The slab has Fermi–Dirac smearing of 0.1 eV.", "the functionals": "Plane-wave PAW DFT, with a dipole correction and Gaussian smearing of 0.2 eV, extrapolated to none. r²SCAN+rVV10 relaxed the slabs at a cutoff of 570 eV with a shifted 2×2 mesh, and their energies are single points with a shifted 3×3 mesh. rev-vdW-DF2 and vdW-DF2 each relaxed the lowest structure and its references again, with no search of its own (so a looser form may be lower in it) and with the slab scaled to its own lattice, at 510 eV (570 for vdW-DF2). The free adsorbate is in a box, at Γ with 0.01 eV of smearing, relaxed from a conformer that the learned potential OrbMol chose. The DFT code's cutoffs are the middle of a smooth edge, and its single points have its search for lower electronic states. The slab's runs have no spin."}, "known_errors": {"beyond DFT": "This sort of face and adsorbate is unchecked against measurements. Against 16 measured energies of NH₃ and small organic molecules on Cu, Ag, Au and Pt, RPA erred by 0.12 eV (18%) on average, and missed our marks for changes between like cases; r²SCAN+rVV10 erred by 0.22 eV (31%) in the same cases. In tests of convergence alone, a finer mesh or a higher response cutoff moved the RPA by 0.01 eV (1%) on average.", "the functionals": "This sort of face wasn't checked against measurements. On others r²SCAN+rVV10 mostly bound small adsorbates too strongly, with mean errors of 23% for atoms, radicals and CO on bare metals, 31% for other molecules there and 41% on bare conducting compounds. Against the RPA on its own structures, on Cu, Ru, Mo and TiN, r²SCAN+rVV10 bound molecules more strongly by 0.42 eV on average (44%, in 38 cases), and atoms and radicals by 0.45 eV (12%, in 17). rev-vdW-DF2 did so by 21% and 13%. In 70 random cases, two searches that were at least as thorough as this one differed by over 0.05 eV in five (by up to 1.2 eV, or about 50%), and in a sixth only one of them found a minimum with the molecule whole. So a lower structure is missed in a few per cent or more. In 25 cases, 1.3 to 2 times the area moved the energy by 0.02 eV on average (1%), and 0.19 at most. On ten metallic faces two more held layers moved CO's and O's energies by 0.06 eV on average (2%), and by 0.13 at most."}, "adsorption_energy_eV": {"RPA": -1.59, "r²SCAN+rVV10": -1.77, "rev-vdW-DF2": -1.56, "vdW-DF2": -1.25}, "agreement": "All the methods agree on the sign.", "structure": {"about": "In Å, from the slab's nearest atom, with z along the outward normal.", "cell_ang": [[10.788, 0.0, 0.0], [-5.394, 9.343, 0.0], [0.0, 0.0, 28.0]], "adsorbate": ["N -0.23 0.13 2.22", "C 0.78 -0.47 3.04", "C 1.89 0.28 3.40", "C 2.92 -0.33 4.12", "C 2.83 -1.67 4.47", "C 1.70 -2.40 4.12", "C 0.67 -1.80 3.40", "H -1.14 -0.31 2.39", "H -0.31 1.13 2.40", "H 1.96 1.33 3.11", "H 3.79 0.25 4.39", "H 3.63 -2.14 5.01", "H 1.62 -3.45 4.39", "H -0.21 -2.37 3.11"], "nearest_atoms_of_the_slab": ["Ru 0.00 0.00 0.00", "O -2.65 -1.55 1.20", "O 0.02 3.07 1.20", "Ru -2.70 0.08 0.02", "Ru -1.42 2.30 0.02", "O 2.75 -1.59 1.13", "Ru -1.26 -2.40 0.03", "Ru 1.45 2.29 0.03", "Ru 2.73 0.08 0.04", "Ru 1.29 -2.40 0.04", "Ru 0.01 -4.60 0.04", "Ru 3.99 2.29 0.04"]}, "run_times": ["the RPA on PBEsol's orbitals, in the DFT code, 2 runs (68 to 82 atoms): 197 to 214 s each on one H100.", "the RPA on PBEsol's orbitals, in the DFT code (14 atoms): 38 s on one H200."]}